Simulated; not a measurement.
{"formula": "LiPbClF2", "space_group": "Cmcm", "property": "refractive index and optical absorption", "method": {"name": "r²SCAN by independent particles, moved to HSE06's gap, without excitons, local fields, phonons or spin–orbit coupling", "program": "dft", "known_error": "In our tests on 54 crystals with direct gaps over 1.2 eV, it missed the refractive index measured below the gap by 3% on average, while Abbe numbers were about a quarter too high, and absorption near the edge was often only half the measured."}, "notes": ["If p, d or f levels of Pb form a band edge, spin–orbit coupling mixes them, which can brighten a weak or forbidden transition, though not one that parity forbids, and can shrink the spread between polarisations.", "The onsets share the error of HSE06's gap. In our tests on ten halides of Tl or Pb, HSE06 without spin–orbit coupling missed the measured gap by 0.3 eV on average, either way.", "In our tests on five halides of Tl or Pb, HSE06's gap with the coupling was 0.4 to 1.0 eV narrower than the measured one.", "Coordinates of k are in the reciprocal axes of the conventional cell.", "The remaining notes are on the crystal's structure and ground state.", "Without spin–orbit coupling, the gap in r²SCAN of a halide of Tl or Pb is typically about 10% too narrow.", "With spin–orbit coupling a gap in r²SCAN is usually too narrow, so it needn't be nearer the real one than the gap without."], "caution": "Some of these results are doubtful; see the notes after them.", "values": {"refractive_index_at_long_wavelengths": 1.83, "electronic_permittivity": 3.34, "refractive_index_at_589_nm": 1.87, "refractive_index_at_589_nm_by_polarisation": {"along a": 1.91, "along b": 1.81, "along c": 1.88}, "birefringence_at_long_wavelengths": 0.08, "birefringence_at_589_nm": 0.092, "abbe_number": 29, "onset_of_direct_absorption_at_1_per_μm_eV": 5.74, "onset_above_band_gap_eV": 0.32, "onset_of_direct_absorption_at_10_per_μm_eV": 5.85, "direct_absorption_at_589_nm_per_μm": 0, "efficiency_of_an_ideal_solar_cell_0.5_μm_thick_by_direct_absorption_percent": 0.0}, "structure": {"cell": {"a": 5.54, "b": 11.818, "c": 5.396}, "sites": [["Li", "4c", 0, 0.0196, 0.25], ["Pb", "4c", 0, 0.3741, 0.25], ["Cl", "4c", 0, 0.7584, 0.25], ["F", "8e", 0.2416, 0, 0]], "relaxed_in": "r²SCAN", "starting_structure": "a calculated one from the Open Quantum Materials Database"}, "ground_state": {"method": "r²SCAN", "program": "dft", "energy_above_hull_meV_per_atom": 63, "magnetic_order": "none"}, "notes_on_the_results": {"notes": ["Every transition is moved up by 0.61 eV, which makes the least direct gap 5.74 eV, as in HSE06. The band gap in HSE06 is 5.42 eV, and without phonons nothing is absorbed between the two.", "The transition across r²SCAN's least direct gap, at a point near k = (0.5, 0.5, 0.31), is weak: its Kane energy 2|p|²/m is 0.70 eV, as a mean over polarisations (0.00 along a, 0.00 along b and 2.1 along c). The first transition at that point whose mean Kane energy is 1 eV or more lies 0.11 eV higher.", "Some polarisation reaches 1 per μm at 5.74 eV, and at 5.83 eV all of them do, a spread of 0.09 eV. By axis, it is first reached at 5.79 eV along a, 5.83 eV along b and 5.74 eV along c.", "Up to 13 eV, the mean ε₂, smoothed by 0.1 eV, has 5 peaks, of which the lowest in energy and the most prominent are 5.3 at 6.5 eV, 6.8 at 7.6 eV, 2.4 at 9.7 eV and 3.1 at 12.3 eV.", "Spin–orbit coupling, which is left out, narrows the least direct gap by 0.57 eV, and may move the onsets by as much."]}, "run_times": {"this_property": ["HSE06 single point with band energies (10 atoms, 36 k-points, bands at 8 k-points): 12 s on 16 vCPUs (AMD EPYC).", "r²SCAN single point with independent-particle optics (10 atoms, 96 k-points, 48-point k-mesh for the optics, 74 bands, k·p interpolation between the k-points): 41 s on 4 vCPUs (Intel Xeon).", "r²SCAN single point with independent-particle optics (10 atoms, 96 k-points, 1 k-point for the optics, 22 empty bands): 16 s on 4 vCPUs (Intel Xeon).", "Together these used 7.0 vCPU-minutes."]}}